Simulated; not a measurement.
{"formula": "Y2Cu7Zn3", "space_group": "P2/m", "property": "relaxed structure and formation energy", "method": {"name": "r²SCAN", "program": "dft", "known_error": "On alloys and other crystals with few anions or none in our tests, it missed measured formation enthalpies by 0.05 eV per atom and volumes by 1.5% on average. Its competing phases and elements may have used any of our builds. Put on one zero, their energies agreed within 0.13 meV per atom in nine of ten, but about one magnetic run in fifty ended in another state."}, "notes": ["A learned potential took the relaxation's first steps, and DFT finished it. No distortion of lower symmetry was looked for, except any that an order of spins or orbitals brings, so the crystal may be unstable against one.", "The hull is built from a list of measured and predicted phases of these elements, in the same method. Most of those were relaxed by a learned potential and then loosely by DFT, which in a few left the potential's cell as it was.", "In our tests the cohesive energies of 22 transition metals missed by 0.4 eV per atom on average, and a compound carries its elements' errors in proportion.", "The states at the Fermi level are averaged over about 0.1 eV.", "A label such as Cu1 counts that element's sites, in the structure's order.", "The formation energy is relative to hcp Y (ferromagnetic in r²SCAN, unlike the real metal; the moments lower that metal by about 40 meV per Y atom), fcc Cu and hcp Zn.", "Our list of phases has no other structure of this formula, so none was compared."], "values": {"formation_energy_eV_per_atom": -0.269, "energy_above_hull_meV_per_atom": 1, "cohesive_energy_eV_per_atom": 3.6, "band_gap_eV": 0.0, "states_at_fermi_level_per_eV_per_atom": 0.52, "unenhanced_sommerfeld_coefficient_mJ_per_K2_per_mol_of_atoms": 1.24, "density_g_per_cm3": 7.51, "volume_Å3_per_atom": 15.09, "magnetic_order": "none", "dimensions_of_bonding": 3, "is_polar": false, "nearest_neighbours_Å": {"Cu–Cu": 2.5, "Cu–Zn": 2.5, "Y–Cu": 2.87}, "neighbours": {"Y": "12 Cu at 2.87 to 3.27 Å and 6 Zn (2 at 3.23, 2 at 3.26 and 2 at 3.27 Å)", "Cu1 and Cu2": "2 Zn at 2.50 to 2.51 Å, 6 Cu at 2.51 to 2.52 Å and 4 Y at 3.24 to 3.25 Å [icosahedron]", "Cu3": "4 Cu at 2.50 Å, 4 Zn (2 at 2.52 and 2 at 2.53 Å) and 4 Y at 3.27 Å [icosahedron]", "Cu4": "5 Cu (2 at 2.50 and 3 at 2.85 to 2.96 Å), 4 Zn (2 at 2.53 and 2 at 2.54 Å) and 3 Y (1 at 2.91, 1 at 2.92 and 1 at 2.94 Å)", "Cu5": "7 Cu (4 at 2.51 to 2.52 and 3 at 2.87 to 2.96 Å), 2 Zn at 2.52 Å and 3 Y (1 at 2.87, 1 at 2.91 and 1 at 2.92 Å)", "Zn1": "6 Cu (2 at 2.52 and 4 at 2.53 Å), 2 Zn at 2.56 Å and 4 Y at 3.26 Å [icosahedron]", "Zn2": "7 Cu at 2.50 to 2.54 Å, 1 Zn at 2.56 Å and 4 Y (2 at 3.23 and 2 at 3.27 Å) [icosahedron]"}, "lowest_mixture_of_other_formulas": [{"formula": "YCu3Zn2", "space_group": "Cmmm", "share_of_atoms": 0.75, "formation_energy_eV_per_atom": -0.295, "structure_is_by_analogy": true}, {"formula": "YCu5", "space_group": "P6/mmm", "share_of_atoms": 0.25, "formation_energy_eV_per_atom": -0.194, "structure_is_from": "the Materials Project"}], "energy_above_that_mixture_meV_per_atom": 1}, "structure": {"cell": {"a": 5.039, "b": 4.109, "c": 8.75, "beta": 90.27}, "sites": [["Y", "2m", 0.2494, 0, 0.248], ["Cu", "1b", 0, 0.5, 0], ["Cu", "1e", 0.5, 0.5, 0], ["Cu", "1f", 0, 0.5, 0.5], ["Cu", "2m", 0.2455, 0, 0.5813], ["Cu", "2m", 0.2513, 0, 0.9196], ["Zn", "1h", 0.5, 0.5, 0.5], ["Zn", "2n", 0.2445, 0.5, 0.7526]], "relaxed_in": "r²SCAN", "before_relaxation": {"source": "a guess, made by putting other elements into another crystal's structure, and relaxing or resizing it with learned potentials", "space_group": "P2/m", "cell": {"a": 5.038, "b": 4.087, "c": 8.792, "beta": 90.46}, "sites": [["Y", "2m", 0.2524, 0, 0.2483], ["Cu", "1b", 0, 0.5, 0], ["Cu", "1e", 0.5, 0.5, 0], ["Cu", "1f", 0, 0.5, 0.5], ["Cu", "2m", 0.2424, 0, 0.5807], ["Cu", "2m", 0.2496, 0, 0.9197], ["Zn", "1h", 0.5, 0.5, 0.5], ["Zn", "2n", 0.2432, 0.5, 0.7522]]}}, "notes_on_the_results": {"notes": ["The relaxed crystal is itself among the listed phases, one built by analogy with a form of Ce₂Cu₇Zn₃.", "No lower state came from starting with parallel or opposed spins."]}, "run_times": {"relaxation_and_ground_state": ["The learned potential PET-MAD, first guess at the structure, which DFT may not use (12 atoms): 10 s on 4 vCPUs (Intel Xeon).", "r²SCAN single point, 3 runs (12 atoms): from 10 s (180 k-points, light settings) to 13 s (48 k-points, spin-polarised) on 4 vCPUs (AMD EPYC), summing to 33 s.", "r²SCAN single point, 9 runs: from 11 s (12 atoms, 180 k-points, spin-polarised, light settings) to 34 s (24 atoms, 96 k-points, spin-polarised, light settings) on 16 vCPUs (AMD EPYC), summing to 3.0 min.", "r²SCAN relaxation, 2 runs (12 atoms): 13 s (210 k-points, 6 steps) and 25 s (480 k-points, 5 steps) on 16 vCPUs (AMD EPYC).", "r²SCAN single point with band energies (12 atoms, 252 k-points, bands at 343 k-points): 20 s on 16 vCPUs (AMD EPYC).", "Together these used 67 vCPU-minutes."]}}